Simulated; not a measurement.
{"formula": "La4CoSn", "space_group": "C2/m", "property": "orbital make-up of the electronic states", "method": {"name": "r²SCAN, with Löwdin's projections of the states", "program": "our DFT code", "known_error": "In our tests on 61 crystals, our DFT code and VASP agreed within 0.05 eV on a centre and 1 point on a share nine times in ten, but another choice of orbitals often changes a share by 10 to 60% of itself, and typically moves a centre by 0.1 eV, or by 0.3 for an early metal's d and 0.7 for a metal's p."}, "notes": ["Our DFT code projects the states on free atoms' orbitals, made orthogonal by Löwdin's method, and our own script averages over energy, so counts and shares are approximate.", "A shell's centre is the mean energy of the middle 80% of its filled states, over all its element's atoms, and its marks are the means around their 10% and 90% points. Its count includes its share of the bonds, so a formally empty shell has one too.", "Energies are from the Fermi level, and states are counted down to −12 eV, or −17 for La 5d, Sn 5s and Sn 5p. A shell may have gaps between its marks, so its centre is a mean and needn't be a level. Weight in a distant band can pull a mark far out, and the centre too.", "Densities of states are of both spins, and are converged to about 5%, except beside narrow peaks and in dips. Those at the Fermi level are averaged over about 0.1 eV, so beside a steep edge they take in its tail.", "The rest of the states lies in shells that aren't named, such as most elements' outer s, or in no orbital, as between the atoms. Most metals' empty p shells aren't projected on, so their neighbours' counts and shares take in part of that weight.", "The d shell of La is wide enough to take in part of the neighbours' states, so its weight in the filled states and at the Fermi level can be too high.", "The f shell of La is empty in the free atom, so its count is mixed in from other states, and its weight in the filled states and at the Fermi level depends much on the projection.", "These states are calculated without spin–orbit coupling, which would split Sn 5p.", "The remaining notes are on the crystal's structure and ground state.", "r²SCAN puts the magnetic metals Cr, Fe and Co too low in energy beside many of their compounds, so one that has been made can seem unstable, most of all where that element is among its competing phases."], "caution": "The crystal's structure or ground state is in some doubt; see the notes after the results.", "structure": {"cell": {"a": 17.314, "b": 7.108, "c": 6.18, "beta": 108.78}, "sites": [["La", "4g", 0, 0.2437, 0], ["La", "4i", 0.2993, 0, 0.7986], ["La", "8j", 0.1174, 0.2455, 0.6058], ["Co", "4i", 0.4654, 0, 0.6501], ["Sn", "4i", 0.1928, 0, 0.1987]], "relaxed_in": "r²SCAN", "starting_structure": "a calculated one from the Alexandria database"}, "values": {"filled_shells": {"La 5d": {"electrons_per_atom": 2.3, "centre_eV": -1.55, "lower_mark_eV": -3.5, "upper_mark_eV": -0.3}, "La 4f": {"electrons_per_atom": 0.2, "centre_eV": -1.31, "lower_mark_eV": -2.5, "upper_mark_eV": -0.2}, "Co 3d": {"electrons_per_atom": 7.9, "centre_eV": -1.96, "lower_mark_eV": -2.6, "upper_mark_eV": -1.1}, "Sn 5s": {"electrons_per_atom": 1.4, "centre_eV": -7.09, "lower_mark_eV": -7.3, "upper_mark_eV": -6.3}, "Sn 5p": {"electrons_per_atom": 2.9, "centre_eV": -1.83, "lower_mark_eV": -2.7, "upper_mark_eV": -0.9}}, "states_at_the_fermi_level_per_eV_per_atom": 0.71, "mean_states_per_eV_per_atom_in_ranges_from_the_fermi_level": {"−1.5 to 0 eV": 0.9, "−0.3 to 0 eV": 0.73, "0 to 0.3 eV": 0.99, "0 to 1.5 eV": 1.31}, "shares_at_the_fermi_level_percent": {"La 5d": 69, "La 4f": 8, "Co 3d": 8, "Sn 5p": 4, "the rest": 11}, "states_at_the_fermi_level_per_eV_per_atom_of_its_element": {"La 5d": 0.73, "La 4f": 0.084, "Co 3d": 0.34, "Sn 5s": 0.013, "Sn 5p": 0.18}}, "ground_state": {"method": "r²SCAN", "program": "our DFT code", "energy_above_hull_meV_per_atom": 41, "magnetic_order": "ferromagnetic", "kind_of_order_is_decided_in_this_method": false}, "notes_on_the_results": {"notes": ["Within 1.5 eV of the Fermi level the density of states, per eV and atom and averaged over about 0.1 eV, is highest (2.00) at the upper end of that range. Within 1.5 eV of the Fermi level it is lowest (0.35) at −1.05 eV.", "The remaining notes are on the crystal's structure and ground state.", "The magnetic order is undecided, since the lowest states are too close to rank with confidence. DFT often gives a metal weak moments that the real one lacks, so this one's may not be real."]}, "run_times": {"this_property": ["Our DFT code, r²SCAN single point with density of states (12 atoms, 6×6×6 k-mesh, 1,100-point k-mesh for the density of states, spin-polarised): 3.9 min on 16 vCPUs (AMD EPYC)."]}}